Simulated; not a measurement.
{"formula": "Ag5(AsO4)Se", "space_group": "P4/nmm", "property": "refractive index and optical absorption", "method": {"name": "r²SCAN by independent particles, moved to HSE06's gap, without excitons, local fields, phonons or spin–orbit coupling", "program": "dft", "known_error": "In our tests on 54 crystals with direct gaps over 1.2 eV, it missed the refractive index measured below the gap by 3% on average, while Abbe numbers were about a quarter too high, and absorption near the edge was often only half the measured."}, "notes": ["Local fields, which are strong in a molecule or a molecular ion, would lower the index most along its bonds, and can halve the birefringence.", "The onsets share the error of HSE06's gap. In our tests on 80 compounds of Cu or Ag, HSE06 missed the measured gap by 0.35 eV on average, and was usually too narrow.", "The remaining notes are on the crystal's structure and ground state.", "r²SCAN puts Cu's and Ag's filled d levels too high, so such a compound's gap is typically 0.8 to 1.5 eV too narrow, and can close."], "caution": "Some of these results are doubtful; see the notes after them.", "values": {"refractive_index_at_long_wavelengths": 2.46, "electronic_permittivity": 6.07, "refractive_index_at_589_nm": 2.66, "refractive_index_at_589_nm_by_polarisation": {"across c": 2.62, "along c": 2.75}, "birefringence_at_long_wavelengths": 0.086, "birefringence_at_589_nm": 0.121, "abbe_number": null, "onset_of_direct_absorption_at_1_per_μm_eV": 1.49, "onset_above_band_gap_eV": 0.38, "onset_of_direct_absorption_at_10_per_μm_eV": 2.85, "direct_absorption_at_589_nm_per_μm": 4.1, "efficiency_of_an_ideal_solar_cell_0.5_μm_thick_by_direct_absorption_percent": 21.3}, "structure": {"origin_choice": 2, "cell": {"a": 7.018, "c": 7.299}, "sites": [["Ag", "2c", 0.25, 0.25, 0.0299], ["Ag", "8j", 0.0346, 0.0346, 0.3056], ["As", "2a", 0.75, 0.25, 0], ["O", "8i", 0.25, 0.5525, 0.8654], ["Se", "2c", 0.25, 0.25, 0.5016]], "relaxed_in": "r²SCAN", "starting_structure": "a guess, made by putting other elements into another crystal's structure, and relaxing or resizing it with learned potentials"}, "ground_state": {"method": "r²SCAN", "program": "dft", "energy_above_hull_meV_per_atom": 0, "magnetic_order": "none"}, "notes_on_the_results": {"notes": ["Every transition is moved up by 0.73 eV, which makes the least direct gap 1.48 eV, as in HSE06. The band gap in HSE06 is 1.11 eV, and without phonons nothing is absorbed between the two.", "The transition across r²SCAN's least direct gap, at Γ, is allowed: its Kane energy 2|p|²/m is 1.65 eV, as a mean over polarisations (2.5 across c and 0.00 along c). That is summed over the 2 transitions within about 0.03 eV of the lowest.", "Some polarisation reaches 1 per μm at 1.48 eV, and at 2.07 eV all of them do, a spread of 0.59 eV. By axis, it is first reached at 1.48 eV across c and 2.07 eV along c.", "Up to 8 eV, the mean ε₂, smoothed by 0.1 eV, has peaks of 4.6 at 4.2 eV and 5.8 at 6.5 eV.", "Light of 589 nm lies above the direct gap, so the index there is the real part of a complex one, which we haven't tested and which can change fast with the wavelength. The mean index rises by 0.1008 from 656 to 486 nm, for an Abbe number of 16.5, which doesn't count, since the crystal absorbs at or near those wavelengths.", "Sunlight (AM1.5G) offers 43.9 mA/cm² above the band gap of 1.11 eV, of which a film 500 nm thick on a mirror, with no reflection at its front, absorbs 28.6 by direct transitions. With only the radiative loss of a perfect absorber with that gap, a film's efficiency would be 21.3%. With so indirect a gap a real film also absorbs with a phonon's help, as silicon does, and could be far more efficient."]}, "run_times": {"this_property": ["HSE06 single point with band energies, 2 runs (22 atoms, 54 k-points): 36 s (bands at 1 k-point) and 54 s (bands at 2 k-points) on 16 vCPUs (AMD EPYC).", "r²SCAN single point with independent-particle optics (22 atoms, 5×5×5 k-mesh, 224 bands, k·p interpolation between the k-points): 1.8 min on 4 vCPUs (AMD EPYC).", "r²SCAN single point with independent-particle optics (22 atoms, 5×5×5 k-mesh, 1 k-point for the optics, 30 empty bands): 40 s on 4 vCPUs (AMD EPYC).", "Together these used 34 vCPU-minutes."]}}